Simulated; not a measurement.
{"material": "Mo₀.₂₅W₀.₇₅Se₂ on WTeS", "family": "stacked monolayers of transition-metal dichalcogenides", "design": {"first": "WTeS", "second": "Mo0.25W0.75Se2"}, "what": "The band offsets of one monolayer on another. The barrier for an electron is the second sheet's conduction edge less the first's, and for a hole the first's valence edge less the second's. Where a sheet's two faces are of different elements, the one named last faces the other sheet. A polar sheet's free structure may be given either way up. No sheet's stability was tested. Structures are Cartesian, in Å.", "method": "Each free sheet is relaxed in r²SCAN+rVV10 within its structure type, after a rough relaxation in PBEsol. Its band edges against the vacuum are HSE06's, with r²SCAN's shift by spin–orbit coupling. A slightly strained common cell, relaxed in r²SCAN+rVV10, adds the dipole that joining makes. It stands for a twisted or incommensurate stack, on which the spacing and binding depend. The sheets' mixing of states and screening of each other are left out, as are excitons, and an alloy is one ordered cell. All is in VASP, without spin polarisation.", "check_against_measurements": {"summary": "Five measured barriers for electrons, all between dichalcogenides of Mo, W or Pt, were missed by 0.07 eV on average, and the difference between two that share a sheet by 0.13 eV, against 0.29 for predicting no change. Three are differences of excitons' energies that neglect their binding, so are probably too small (Baranowski 2017, Catanzaro 2023, Zhao 2024), one is converted from a valence offset (Li 2021, with Goryca 2019's gaps), and the only one from tunnelling spectra was missed by 0.26 eV (Zhang 2025). No polar sheet, no sheet of Zr, Hf or Pd, and no gap or binding energy was checked.", "properties": {"barrier for electrons": {"bar": "missed, with only five measured junctions and four independent changes, where it asks for six of each (their error in a change was 0.13 eV, against 0.29 for predicting none)", "least_change_taken_as_resolved": "0.3 eV"}}, "failed": {"barrier for holes": "an error in a change of 1.12 eV, against a bar of 0.35 and 1.07 for predicting no change, mostly through three doubtful measurements among nine"}}, "first": {"name": "WTeS", "formula": "WTeS", "structure_type": "trigonal prisms, like MoS₂", "edges_against_the_facing_vacuum_eV": {"r2SCAN": {"valence": -5.868, "conduction": -4.512}, "HSE06": {"valence": -6.12, "conduction": -4.383}, "HSE06_with_spin_orbit_shift": {"valence": -6.078, "conduction": -4.428}}, "edges_in_this_cell's_zone": ["0.06 Å⁻¹ from Γ", "K"], "gap_eV": 1.649, "least_direct_gap_eV": 1.746, "vacuum_rise_from_far_to_facing_side_eV": 1.481, "before_relaxing": {"symbols": ["S", "W", "Te"], "cell": [[3.1702, 0.0, 0.0], [-1.5851, 2.745474, 0.0], [0.0, 0.0, 17.635568]], "positions": [[0.0, 1.830316, 7.0], [0.0, 0.0, 8.583144], [0.0, 1.830316, 10.635568]]}, "relaxed": {"symbols": ["S", "W", "Te"], "cell": [[3.349885, 0.0, 0.0], [-1.674943, 2.901086, 0.0], [0.0, 0.0, 17.371237]], "positions": [[-0.0, 1.934057, 7.0], [-0.0, 0.0, 8.476005], [-0.0, 1.934057, 10.371237]]}}, "second": {"name": "Mo0.25W0.75Se2", "formula": "MoW3Se8", "structure_type": "trigonal prisms, with the metals ordered in a 2×2 cell", "edges_against_the_facing_vacuum_eV": {"r2SCAN": {"valence": -5.37, "conduction": -3.743}, "HSE06": {"valence": -5.562, "conduction": -3.591}, "HSE06_with_spin_orbit_shift": {"valence": -5.36, "conduction": -3.618}}, "edges_in_this_cell's_zone": ["K", "K"], "gap_eV": 1.741, "least_direct_gap_eV": 1.741, "vacuum_rise_from_far_to_facing_side_eV": -0.0, "before_relaxing": {"symbols": ["Se", "Mo", "Se", "Se", "W", "Se", "Se", "W", "Se", "Se", "W", "Se"], "cell": [[6.7072, 0.0, 0.0], [-3.3536, 5.808606, 0.0], [0.0, 0.0, 17.349461]], "positions": [[-0.0, 1.936202, 7.0], [0.0, 0.0, 8.674731], [-0.0, 1.936202, 10.349461], [-1.6768, 4.840505, 7.0], [-1.6768, 2.904303, 8.674731], [-1.6768, 4.840505, 10.349461], [3.3536, 1.936202, 7.0], [3.3536, 0.0, 8.674731], [3.3536, 1.936202, 10.349461], [1.6768, 4.840505, 7.0], [1.6768, 2.904303, 8.674731], [1.6768, 4.840505, 10.349461]]}, "relaxed": {"symbols": ["Se", "Mo", "Se", "Se", "W", "Se", "Se", "W", "Se", "Se", "W", "Se"], "cell": [[6.612208, 0.0, 0.0], [-3.306104, 5.72634, 0.0], [0.0, 0.0, 17.330514]], "positions": [[-0.0, 1.909514, 7.0], [-0.0, 0.0, 8.665257], [-0.0, 1.909514, 10.330514], [-1.652416, 4.771583, 7.0], [-1.647469, 2.866394, 8.665257], [-1.652416, 4.771583, 10.330514], [3.306104, 1.90878, 7.003111], [-0.0, 5.719893, 8.665257], [3.306104, 1.90878, 10.327403], [1.652416, 4.771583, 7.0], [1.647469, 2.866394, 8.665257], [1.652416, 4.771583, 10.330514]]}}, "alignment": "type II, with electrons in WTeS and holes in Mo₀.₂₅W₀.₇₅Se₂, 0.98 eV apart", "barriers_from_first_into_second_eV": {"electron": 0.764, "hole": -0.672}, "stack": {"principal_strains": [[-0.0255, -0.0255], [0.0277, 0.0277]], "spacing_A": 3.447, "rigid_binding_meV_per_A2": 17.6, "rise_of_second_sheet_by_the_dipole_eV": -0.046, "before_relaxing": {"symbols": ["S", "W", "Te", "S", "W", "Te", "S", "W", "Te", "S", "W", "Te", "S", "W", "Te", "S", "W", "Te", "S", "W", "Te", "S", "W", "Te", "S", "W", "Te", "S", "W", "Te", "S", "W", "Te", "S", "W", "Te", "S", "W", "Te", "Se", "Mo", "Se", "Se", "W", "Se", "Se", "W", "Se", "Se", "W", "Se", "Se", "Mo", "Se", "Se", "W", "Se", "Se", "W", "Se", "Se", "W", "Se", "Se", "Mo", "Se", "Se", "W", "Se", "Se", "W", "Se", "Se", "W", "Se"], "cell": [[11.769588, 0.0, 0.0], [-5.884795, 10.192761, 0.0], [0.0, 0.0, 24.040751]], "positions": [[-1.358031, 8.101939, 10.371237], [-2.71606, 9.408703, 8.895232], [-1.358031, 8.101939, 7.0], [1.810705, 7.31788, 10.371237], [0.452676, 8.624644, 8.895232], [1.810705, 7.31788, 7.0], [4.97944, 6.533821, 10.371237], [3.621411, 7.840586, 8.895232], [4.97944, 6.533821, 7.0], [8.148176, 5.749763, 10.371237], [6.790147, 7.056527, 8.895232], [8.148176, 5.749763, 7.0], [-0.452677, 4.965704, 10.371237], [-1.810706, 6.272469, 8.895232], [-0.452677, 4.965704, 7.0], [2.716058, 4.181646, 10.371237], [1.358029, 5.48841, 8.895232], [2.716058, 4.181646, 7.0], [5.884793, 3.397587, 10.371237], [4.526764, 4.704351, 8.895232], [5.884793, 3.397587, 7.0], [9.053529, 2.613529, 10.371237], [7.6955, 3.920293, 8.895232], [9.053529, 2.613529, 7.0], [0.452676, 1.82947, 10.371237], [-0.905353, 3.136234, 8.895232], [0.452676, 1.82947, 7.0], [3.621411, 1.045411, 10.371237], [2.263382, 2.352176, 8.895232], [3.621411, 1.045411, 7.0], [6.790147, 0.261353, 10.371237], [5.432118, 1.568117, 8.895232], [6.790147, 0.261353, 7.0], [4.074087, 9.670056, 10.371237], [8.600853, 0.784059, 8.895232], [4.074087, 9.670056, 7.0], [-4.526766, 8.885997, 10.371237], [0.0, 0.0, 8.895232], [-4.526766, 8.885997, 7.0], [1.291176, 5.265727, 17.040751], [0.309999, 6.965174, 15.375494], [1.291176, 5.265727, 13.710237], [4.232441, 3.567587, 17.040751], [3.249084, 5.260643, 15.375494], [4.232441, 3.567587, 13.710237], [-1.651598, 3.567587, 17.03764], [3.249084, 1.874531, 15.375494], [-1.651598, 3.567587, 13.713348], [1.291176, 1.869447, 17.040751], [0.316625, 3.567587, 15.375494], [1.291176, 1.869447, 13.710237], [7.17597, 1.86814, 17.040751], [6.194794, 3.567587, 15.375494], [7.17597, 1.86814, 13.710237], [10.117236, 0.17, 17.040751], [9.133879, 1.863056, 15.375494], [10.117236, 0.17, 13.710237], [4.233196, 0.17, 17.03764], [3.249084, 8.669706, 15.375494], [4.233196, 0.17, 13.713348], [1.291176, 8.664621, 17.040751], [6.20142, 0.169999, 15.375494], [1.291176, 8.664621, 13.710237], [-4.593619, 8.663315, 17.040751], [0.31, 0.17, 15.375494], [-4.593619, 8.663315, 13.710237], [-1.652353, 6.965174, 17.040751], [-2.63571, 8.65823, 15.375494], [-1.652353, 6.965174, 13.710237], [4.233196, 6.965174, 17.03764], [-2.63571, 5.272118, 15.375494], [4.233196, 6.965174, 13.713348], [7.17597, 5.267034, 17.040751], [6.201419, 6.965174, 15.375494], [7.17597, 5.267034, 13.710237]]}, "relaxed": {"symbols": ["S", "W", "Te", "S", "W", "Te", "S", "W", "Te", "S", "W", "Te", "S", "W", "Te", "S", "W", "Te", "S", "W", "Te", "S", "W", "Te", "S", "W", "Te", "S", "W", "Te", "S", "W", "Te", "S", "W", "Te", "S", "W", "Te", "Se", "Mo", "Se", "Se", "W", "Se", "Se", "W", "Se", "Se", "W", "Se", "Se", "Mo", "Se", "Se", "W", "Se", "Se", "W", "Se", "Se", "W", "Se", "Se", "Mo", "Se", "Se", "W", "Se", "Se", "W", "Se", "Se", "W", "Se"], "cell": [[11.769588, 0.0, 0.0], [-5.884795, 10.192761, 0.0], [0.0, 0.0, 24.157524]], "positions": [[-1.3571, 8.104752, 10.440211], [-2.714913, 9.409744, 8.932372], [-1.358264, 8.102049, 7.00085], [1.81164, 7.31564, 10.442492], [0.453248, 8.62421, 8.934248], [1.810912, 7.318058, 7.000991], [4.98255, 6.531658, 10.437091], [3.621118, 7.838917, 8.932667], [4.979476, 6.533948, 7.000878], [8.152779, 5.751535, 10.439339], [6.790967, 7.055946, 8.932215], [8.148053, 5.749864, 7.001268], [-0.452585, 4.966141, 10.443498], [-1.809086, 6.273251, 8.933731], [-0.45269, 4.965556, 7.001037], [2.714614, 4.182431, 10.442568], [1.357469, 5.488482, 8.934183], [2.71602, 4.181528, 7.001488], [5.885818, 3.397967, 10.44485], [4.527144, 4.702539, 8.934227], [5.88476, 3.397555, 7.001499], [9.052619, 2.612227, 10.442668], [7.695101, 3.920277, 8.934738], [9.053536, 2.613512, 7.001417], [0.447968, 1.829573, 10.436383], [-0.906645, 3.137141, 8.933557], [0.452709, 1.829427, 7.000489], [3.619045, 1.048715, 10.439516], [2.262529, 2.352741, 8.933516], [3.621333, 1.045209, 7.001152], [6.789092, 0.259835, 10.442962], [5.432685, 1.568874, 8.934941], [6.790236, 0.261342, 7.001687], [4.073256, 9.665471, 10.435008], [8.600088, 0.783975, 8.934113], [4.074083, 9.67006, 7.00041], [-4.525952, 8.888047, 10.430754], [-0.001006, 0.000236, 8.930577], [-4.52673, 8.885877, 7.0], [1.292579, 5.263289, 17.156374], [0.310133, 6.964853, 15.520966], [1.292934, 5.264277, 13.882666], [4.229573, 3.567904, 17.156629], [3.247666, 5.259, 15.520418], [4.230401, 3.567178, 13.883378], [-1.651595, 3.567813, 17.152488], [3.24926, 1.87571, 15.522097], [-1.650461, 3.568275, 13.887975], [1.292532, 1.871325, 17.157187], [0.31874, 3.568011, 15.521364], [1.29732, 1.871931, 13.888052], [7.177263, 1.865668, 17.156699], [6.194336, 3.567241, 15.522348], [7.177294, 1.866767, 13.882625], [10.114739, 0.169831, 17.157233], [9.132967, 1.862543, 15.522056], [10.115012, 0.174824, 13.889781], [4.233265, 0.169654, 17.152534], [3.247799, 8.672061, 15.521926], [4.235495, 0.167572, 13.890315], [1.292489, 8.667098, 17.156562], [6.203239, 0.170271, 15.521106], [1.291319, 8.669004, 13.883804], [-4.592367, 8.661297, 17.157524], [0.310366, 0.17073, 15.523441], [-4.592864, 8.65926, 13.893431], [-1.655006, 6.96493, 17.15687], [-2.635549, 8.655951, 15.522543], [-1.656002, 6.961475, 13.884888], [4.233202, 6.965088, 17.153118], [-2.636799, 5.273251, 15.520913], [4.229383, 6.967308, 13.89186], [7.177211, 5.269124, 17.156702], [6.202426, 6.964267, 15.522825], [7.17358, 5.267213, 13.886124]]}}, "run_times": ["r²SCAN+rVV10 relaxation of a free sheet in VASP, on 10×10 k-points (3 atoms): 247 s on 16 vCPUs (Intel Xeon).", "r²SCAN and HSE06 bands of a free sheet in VASP, on 18×18 k-points (3 atoms): 421 s on 16 vCPUs (AMD EPYC).", "r²SCAN bands of a free sheet with spin–orbit coupling in VASP, on 36×36 k-points (3 atoms): 406 s on 16 vCPUs (Intel Xeon).", "r²SCAN+rVV10 relaxation of a free sheet in VASP, on 5×5 k-points (12 atoms): 1,247 s on 16 vCPUs (Intel Xeon).", "r²SCAN and HSE06 bands of a free sheet in VASP, on 6×6 k-points (12 atoms): 261 s on 60 vCPUs (Intel Xeon).", "r²SCAN bands of a free sheet with spin–orbit coupling in VASP, on 6×6 k-points (12 atoms): 199 s on 60 vCPUs (Intel Xeon).", "r²SCAN+rVV10 search for the stack's spacing in VASP, on 2×2 k-points (75 atoms): 968 s on 60 vCPUs (AMD EPYC).", "r²SCAN+rVV10 relaxation of the stack in VASP, on 2×2 k-points (75 atoms): 850 s on 60 vCPUs (AMD EPYC).", "r²SCAN+rVV10 energy and dipole of the stack in VASP, on 2×2 k-points (75 atoms): 472 s on 60 vCPUs (AMD EPYC).", "r²SCAN+rVV10 energy and dipole of the stack's lower sheet in VASP, on 2×2 k-points (39 atoms): 832 s on 60 vCPUs (AMD EPYC).", "r²SCAN+rVV10 energy and dipole of the stack's upper sheet in VASP, on 2×2 k-points (36 atoms): 639 s on 60 vCPUs (AMD EPYC)."]}